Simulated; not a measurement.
{"formula": "NbSn2", "space_group": "Fddd", "property": "phonon spectrum", "method": {"name": "harmonic phonons by finite displacements in r²SCAN", "program": "The DFT code for the forces and phonopy 4.13 for the interpolation, with our own scripts for the force constants and sums", "known_error": "In our tests on crystals that r²SCAN makes metals without moments, the entropy at 298 K was typically 2% from the measured one and at worst 13% too low (13 crystals), the highest optical frequency at Γ, without any longitudinal shift, typically 4% and at worst 14% (14), and the zone's boundary wasn't tested."}, "notes": ["The force constants are from frozen waves at 5 distinct wavevectors, on a superlattice that is at least 11 Å across.", "The electrons are smeared by 0.15 eV, which weakens any anomaly that comes from the Fermi surface.", "The sums over the modes are given whether or not the crystal survives to each temperature, and leave out anharmonicity, thermal expansion and the electrons' part.", "The k-points can move a metal's low modes far: in our tests a denser mesh raised one by half in one metal, and made a large imaginary one real in another.", "An instability that the Fermi surface causes between the calculated wavevectors could be missed, as could a weak one to a uniform strain.", "The Debye temperature is that of a Debye spectrum with the same mean frequency, and can lie far from the usual one, which rests on the sound waves.", "The dispersion's lines are in the reciprocal axes of the conventional cell, and run from Γ up to the wave that doubles the primitive cell. A point with * is interpolated, which is least sure for the lowest branches, and can make a real mode imaginary.", "Wavevectors q are in the reciprocal axes of the conventional cell. After ≡ comes the shortest equivalent one.", "The values leave out spin–orbit coupling."], "caution": "The crystal's structure or ground state is in some doubt; see the notes after the results.", "values": {"has_imaginary_modes": false, "highest_frequency_cm-1": 239, "optical_frequencies_at_gamma_cm-1": [39, 61, 66, 70, 74, 75, 80, 87, 89, 91, 93, 95, 101, 105, 107, 114, 132, 135, 136, 139, 149, 153, 165, 179, 201, 207, 208, 211, 215, 225, 233, 235, 238], "frequencies_at_zone_boundary_cm-1": {"q = (1/2, 1/2, 1/2)": [26, 46, 59, 65, 69, 69, 74, 77, 77, 86, 87, 91, 94, 97, 104, 106, 112, 120, 124, 126, 126, 135, 144, 147, 151, 162, 181, 190, 192, 201, 211, 213, 219, 224, 230, 231], "q = (1, 0, 0) ≡ (0, 1, 1)": [32, 32, 61, 61, 70, 70, 78, 78, 83, 83, 86, 86, 101, 101, 107, 107, 121, 121, 127, 127, 128, 128, 136, 136, 187, 187, 194, 194, 195, 195, 213, 213, 230, 230, 230, 230], "q = (0, 0, 1)": [36, 36, 43, 43, 56, 56, 73, 73, 78, 78, 83, 83, 91, 91, 99, 99, 102, 102, 122, 122, 133, 133, 139, 139, 157, 157, 191, 191, 207, 207, 224, 224, 228, 228, 232, 232], "q = (0, 1, 0)": [40, 40, 60, 60, 64, 64, 76, 76, 83, 83, 94, 94, 100, 100, 104, 104, 108, 108, 127, 127, 128, 128, 150, 150, 191, 191, 194, 194, 203, 203, 214, 214, 223, 223, 229, 229]}, "dispersion_cm-1": {"(ζ, 0, 0)": {"ζ = 0": [0, 0, 0, 39, 61, 66, 70, 74, 75, 80, 87, 89, 91, 93, 95, 101, 105, 107, 114, 132, 135, 137, 139, 149, 153, 165, 179, 201, 207, 208, 211, 215, 225, 233, 235, 238], "ζ = 1/2*": [24, 50, 58, 62, 68, 73, 75, 76, 76, 83, 88, 91, 97, 100, 103, 107, 110, 118, 124, 129, 130, 136, 139, 139, 166, 183, 184, 190, 195, 200, 200, 204, 204, 226, 229, 237], "ζ = 1": [32, 32, 61, 61, 70, 70, 78, 78, 83, 83, 86, 86, 101, 101, 107, 107, 121, 121, 127, 127, 128, 128, 136, 136, 187, 187, 194, 194, 195, 195, 213, 213, 230, 230, 230, 230]}, "(0, ζ, 0)": {"ζ = 0": [0, 0, 0, 39, 61, 66, 70, 74, 75, 80, 87, 89, 91, 93, 95, 101, 105, 107, 114, 132, 135, 137, 139, 149, 153, 165, 179, 201, 207, 208, 211, 215, 225, 233, 235, 238], "ζ = 1/2*": [31, 35, 42, 65, 65, 68, 71, 75, 77, 85, 90, 91, 93, 94, 98, 100, 105, 108, 109, 132, 138, 139, 146, 151, 163, 182, 188, 202, 203, 210, 210, 214, 215, 223, 233, 239], "ζ = 1": [40, 40, 60, 60, 64, 64, 76, 76, 83, 83, 94, 94, 100, 100, 104, 104, 108, 108, 127, 127, 128, 128, 150, 150, 191, 191, 194, 194, 203, 203, 214, 214, 223, 223, 229, 229]}, "(0, 0, ζ)": {"ζ = 0": [0, 0, 0, 39, 61, 66, 70, 74, 75, 80, 87, 89, 91, 93, 95, 101, 105, 107, 114, 132, 135, 137, 139, 149, 153, 165, 179, 201, 207, 208, 211, 215, 225, 233, 235, 238], "ζ = 1/2*": [18, 22, 39, 42, 52, 58, 72, 74, 79, 83, 83, 86, 90, 91, 96, 102, 105, 111, 112, 133, 134, 138, 139, 140, 152, 162, 181, 204, 207, 208, 213, 219, 225, 232, 235, 236], "ζ = 1": [36, 36, 43, 43, 56, 56, 73, 73, 78, 78, 83, 83, 91, 91, 99, 99, 102, 102, 122, 122, 133, 133, 139, 139, 157, 157, 191, 191, 207, 207, 224, 224, 228, 228, 232, 232]}}, "density_of_states": {"bin_width_cm-1": 20, "percent_of_modes": [0, 4, 6, 14, 15, 13, 10, 6, 2, 9, 10, 10]}, "mean_frequency_cm-1": 130, "mean_frequency_by_element_cm-1": {"Nb": 182, "Sn": 104}, "debye_temperature_of_the_mean_frequency_K": 249, "widest_gap_cm-1": 0, "zero_point_energy_meV_per_atom": 24.2, "vibrational_free_energy_meV_per_atom": {"50 K": 23, "100 K": 17, "200 K": -8, "298 K": -44, "600 K": -199, "1000 K": -464}, "vibrational_entropy_J_per_K_mol_atoms": {"50 K": 6.0, "100 K": 16.1, "200 K": 30.7, "298 K": 40.1, "600 K": 57.2, "1000 K": 69.8}, "isochoric_heat_capacity_J_per_K_mol_atoms": {"50 K": 10.4, "100 K": 18.5, "200 K": 22.9, "298 K": 24.0, "600 K": 24.7, "1000 K": 24.9}, "isochoric_specific_heat_at_298_K_J_per_g_K": 0.218, "mean_on_site_force_constant_N_per_m": {"Nb": 193, "Sn": 91}, "rms_displacement_along_one_axis_at_298_K_Å": {"Nb": 0.066, "Sn": 0.106}, "rms_displacement_along_one_axis_at_0_K_Å": {"Nb": 0.034, "Sn": 0.041}, "rms_displacement_by_axis_at_298_K_Å": {"Nb": {"a": 0.067, "b": 0.064, "c": 0.066}, "Sn": {"a": 0.094, "b": 0.096, "c": 0.124}}}, "structure": {"origin_choice": 2, "cell": {"a": 5.701, "b": 9.873, "c": 19.209}, "sites": [["Nb", "16g", 0.125, 0.125, 0.2523], ["Sn", "16f", 0.125, 0.2934, 0.125], ["Sn", "16g", 0.125, 0.125, 0.5421]], "relaxed_in": "r²SCAN", "starting_structure": "a measured one from the Crystallography Open Database"}, "ground_state": {"method": "r²SCAN", "program": "dft", "energy_above_hull_meV_per_atom": 0, "magnetic_order": "none"}, "notes_on_the_results": {"notes": ["The zone's boundary is listed only where a wave doubles the cell. The softest mode there has 99% of its kinetic energy on Sn, and moves the atoms mostly along c. Sn moves furthest.", "The spectrum has no gap wider than 6 cm⁻¹.", "The remaining notes are on the crystal's structure and ground state.", "Only estimates put some other structures of this formula higher, so one may still be lower. They rest on stored DFT results in the DFT code's r²SCAN+rVV10, shifted by a fit to the scale of the DFT code's r²SCAN. Only the shift depends on structures that a learned potential relaxed."]}, "run_times": {"this_property": ["r²SCAN single point (12 atoms, 256 k-points): 30 s on 4 vCPUs (AMD EPYC).", "r²SCAN single point, 46 runs: from 20 s (12 atoms, 256 k-points) to 78 s (24 atoms, 128 k-points) on 16 vCPUs, summing to 43 min.", "phonopy, phonon spectrum and thermal properties from given force constants (12 atoms): 2 s on 4 vCPUs (AMD EPYC).", "phonopy, phonon density of states from given force constants (12 atoms): 2 s on 4 vCPUs (AMD EPYC).", "phonopy, phonon dispersion from given force constants (12 atoms): 1 s on 4 vCPUs (AMD EPYC).", "Together these used 11 vCPU-hours."]}}